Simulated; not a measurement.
{"formula": "Cd2SnSiAs4", "space_group": "I-4", "property": "surface energy and band edges", "of": {"face": "(0 0 1)", "terminations": ["CdSn, with 2 As at 1.53 Å beneath it as cut", "2 As, with CdSi at 1.34 Å beneath it as cut"]}, "method": {"name": "r²SCAN+rVV10 on a slab", "program": "dft"}, "notes": ["The cut breaks 5.6 Cd–As (2.63 Å) and 5.6 Sn–As (2.61 Å) bonds per nm², for the two new faces together.", "The slab's two sides differ, so its energy and stress are their means, and any pair of numbers is in the order of the terminations.", "The slab is bare and stoichiometric. A learned potential (PET-OMat) chose its cut.", "The values leave out spin–orbit coupling."], "caution": "Some of these results are doubtful; see the notes after them.", "structure": {"cell": {"a": 6, "c": 11.447}, "sites": [["Cd", "2a", 0, 0, 0], ["Cd", "2c", 0, 0.5, 0.25], ["Sn", "2b", 0, 0, 0.5], ["Si", "2d", 0, 0.5, 0.75], ["As", "8g", 0.2279, 0.2697, 0.6333]], "relaxed_in": "r²SCAN+rVV10", "starting_structure": "a calculated one, made by putting other elements into a structure from the Materials Project or the Crystallography Open Database and relaxing it with the learned potential PET-OMat", "slab": {"atoms": 64, "thickness_A": 22.9, "surface_cell": {"a": 8.49, "b": 8.49, "gamma": 90.0}}}, "values": {"mean_surface_energy_J_per_m2": null, "ionisation_energy_eV": null, "electron_affinity_eV": null}, "ground_state": {"method": "r²SCAN+rVV10", "program": "dft", "energy_above_hull_meV_per_atom": 2, "magnetic_order": "none"}, "notes_on_the_results": {"notes": ["As cut, the slab has an electric field inside, from a polar cut or from charge that passes between its sides, and it wasn't relaxed. Another termination of this face needn't have one. Such a field tilts a slab's levels, and makes its energy depend on its thickness. So its figures are unreliable, and none is given as a value.", "The remaining notes are on the crystal's structure and ground state.", "At its size, the gap in r²SCAN+rVV10 is typically 20 to 40% too narrow, by our tests, and can be under half the real one."], "on_the_method": {"known_error": "None applies, since it gives no value."}}, "run_times": {"this_property": ["The learned potential PET-OMat, first guess at the structure, which DFT may not use (8 atoms): 11 s on 4 vCPUs (AMD EPYC).", "The learned potential PET-OMat, screening and relaxations of candidate slabs, 3 runs (at most 128 atoms): from 61 s (1 face) to 7.2 min (14 faces) on 16 vCPUs, summing to 9.3 min.", "r²SCAN+rVV10 single point, 28 runs: from 16 s (24 atoms, 9 k-points, cell with vacuum) to 4.2 min (64 atoms, 40 k-points, cell with vacuum) on 16 vCPUs, summing to 41 min.", "r²SCAN+rVV10 single point, 2 runs (8 atoms): 18 s (128 k-points) and 20 s (140 k-points) on 4 vCPUs.", "r²SCAN+rVV10 single point (24 atoms, 16 k-points, cell with vacuum): 4 s on one H100 GPU.", "r²SCAN+rVV10 relaxation in a fixed cell, 9 runs (cell with vacuum): from 43 s (24 atoms, 16 k-points, 7 steps) to 4.0 min (64 atoms, 24 k-points, 6 steps) on 16 vCPUs, summing to 20 min.", "r²SCAN+rVV10 single point with band energies, 3 runs (cell with vacuum): from 88 s (40 atoms, 16 k-points, bands at 20 k-points) to 3.9 min (64 atoms, 15 k-points, bands at 17 k-points) on 16 vCPUs (AMD EPYC), summing to 9.2 min.", "r²SCAN+rVV10 single point with band energies, 2 runs (8 atoms, bands at 1 k-point): 10 s (75 k-points) and 12 s (5×5×5 k-mesh) on 4 vCPUs (AMD EPYC).", "HSE06 single point with band energies (8 atoms, 75 k-points, bands at 3 k-points): 30 s on 16 vCPUs (AMD EPYC).", "HSE06 single point (24 atoms, 9 k-points, cell with vacuum): 7.3 min on 16 vCPUs (AMD EPYC).", "HSE06 single point, 3 runs (48 atoms, 6 k-points, cell with vacuum): 28 to 38 min each on 32 vCPUs (AMD EPYC), summing to 1.7 h.", "Together these used 77 vCPU-hours and 4 s of an H100.", "These runs were for 6 cuts of its faces together."]}}